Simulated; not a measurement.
{"formula": "Fe2PdSe4", "space_group": "C2/m", "property": "band gap", "method": {"name": "HSE06, without phonons or spin–orbit coupling", "program": "dft", "known_error": "In our tests HSE06 left no gap in two magnets that are measured to have one of about 1 eV or more."}, "notes": ["The calculation keeps the crystal's symmetry, so it could miss a gap that needs orbitals or charges to order, or atoms to pair.", "The remaining notes are on the crystal's structure and ground state.", "Without a U, r²SCAN can turn an insulating sulfide or selenide with moments into a metal, as r²SCAN did GaV₄S₈ in our tests, though most such metals had no gap in HSE06 either.", "r²SCAN can give a metal moments that are too large, or that the real one lacks, and can choose the wrong order."], "structure": {"cell": {"a": 12.907, "b": 3.63, "c": 6.334, "beta": 115.83}, "sites": [["Fe", "4i", 0.2594, 0, 0.3054], ["Pd", "2a", 0, 0, 0], ["Se", "4i", 0.1132, 0, 0.4508], ["Se", "4i", 0.3565, 0, 0.0159]], "relaxed_in": "r²SCAN", "starting_structure": "a calculated one from the Alexandria database"}, "values": {"band_gap_eV": 0.0}, "ground_state": {"method": "r²SCAN", "program": "dft", "energy_above_hull_meV_per_atom": 82, "band_gap_eV": 0.0, "magnetic_order": "antiferromagnetic"}, "run_times": {"this_property": ["HSE06 single point with band energies (14 atoms, 70 k-points, bands at 15 k-points, spin-polarised): 1.9 min on 16 vCPUs (AMD EPYC).", "HSE06 single point with band energies (14 atoms, 70 k-points, bands at 15 k-points, spin-polarised): 2.4 min on 32 vCPUs (Intel Xeon).", "PBEsol+U single point, 2 runs (14 atoms, 12 k-points, spin-polarised): 7 to 9 s each on 4 vCPUs (AMD EPYC).", "PBEsol+U search for the lowest filling of the orbitals (14 atoms, 12 k-points, spin-polarised, light settings): 62 s on 4 vCPUs (AMD EPYC).", "Together these used 1.9 vCPU-hours."]}}